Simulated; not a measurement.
{"formula": "HfZrGe2O8", "space_group": "I-4m2", "property": "Pockels effect", "method": {"name": "r²SCAN perturbation theory for χ⁽²⁾, the Raman tensors, the Born charges and the vibrations at Γ, in a clamped cell at 0 K and at low optical frequency", "program": "The DFT code, with our own scripts for combining those by Veithen, Gonze and Ghosez's formula", "known_error": "In our tests on ten bulk crystals with gaps over 1.5 eV in r²SCAN, a main entry was typically 16% from the measured one and 0.6 to 1.3 times it, but three or four times off against films of AlN and GaN, and other entries were rougher."}, "notes": ["r is in Voigt's notation, with x, y and z along a, b and c. Symmetry gives the entries that aren't listed, and all change sign in the inverted crystal.", "Each largest value is over all polarisations of the light and directions of the field. The field's sense, which isn't given, is the one that makes r positive, and its parts' signs follow that.", "A field E changes the refractive index n by −n³rE/2.", "The values leave out spin–orbit coupling.", "The remaining notes are on the crystal's structure and ground state.", "The gap in r²SCAN is typically 20 to 30% too narrow, by our tests."], "structure": {"cell": {"a": 6.692, "c": 6.266}, "sites": [["Hf", "2a", 0, 0, 0], ["Zr", "2c", 0, 0.5, 0.25], ["Ge", "2b", 0, 0, 0.5], ["Ge", "2d", 0, 0.5, 0.75], ["O", "8i", 0.1867, 0, 0.6937], ["O", "8i", 0.3117, 0, 0.0579]], "relaxed_in": "r²SCAN", "starting_structure": "a calculated one from the Alexandria database"}, "values": {"largest_r_pm_per_V": 0.24, "largest_n3r_pm_per_V": 2.02, "largest_n3r_over_the_permittivity_along_the_field_pm_per_V": 0.14, "of_the_largest_r": {"light_polarised": "at θ = 54° from z and φ = 0° from x", "field": "at θ = 57° from z and φ = 180° from x", "electrons_part_pm_per_V": 0.0, "ions_part_pm_per_V": 0.24, "clamped_permittivity_along_the_field": 14.1, "vibrations_that_give_most": [{"frequency_cm-1": 231, "part_pm_per_V": -0.8, "kinetic_energy": "34% on O, 26% on Ge, 23% on Hf and 18% on Zr"}, {"frequency_cm-1": 185, "part_pm_per_V": 0.34, "kinetic_energy": "78% on O and 14% on Hf"}, {"frequency_cm-1": 298, "part_pm_per_V": 0.31, "kinetic_energy": "45% on Zr, 24% on Ge and 24% on O"}]}, "r_pm_per_V": {"r51": 0.21, "r13": -0.2}, "electrons_parts_pm_per_V": {"r51": 0.01, "r13": 0.01}, "ions_parts_pm_per_V": {"r51": 0.21, "r13": -0.21}, "refractive_indices_for_light_polarised": {"across c": 1.987, "along c": 2.084}}, "ground_state": {"method": "r²SCAN", "program": "dft", "energy_above_hull_meV_per_atom": 21, "magnetic_order": "none"}, "notes_on_the_results": {"notes": ["The electrons' response keeps r²SCAN's own gap, which is about 5.1 eV on its k-mesh, though a mesh can miss the band edges. The cell is clamped, as above its acoustic resonances, so the part that a piezoelectric strain adds is left out.", "The product n³r is largest for about the same light and field as r.", "The ratio of n³r to the clamped permittivity along the field is largest for about the same light and field as r."]}, "run_times": {"this_property": ["r²SCAN DFPT Raman tensors and χ⁽²⁾ with their ground state (12 atoms, 3×3×3 k-mesh, 4×4×4 k-mesh for the density and further k-points of its own for the field's response): 51 s on 16 vCPUs (Intel Xeon).", "r²SCAN DFPT Γ-point phonons, permittivity and Born charges with their ground state (12 atoms, 4×4×4 k-mesh, further k-points of its own for the field's response): 21 s on 16 vCPUs (AMD EPYC).", "Together these used 19 vCPU-minutes."]}}